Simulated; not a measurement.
{"material": "amorphous Si₅₂B₃₀Ca₁₀La₈ oxide", "nominal_atomic_percent": {"B": 11.07, "Ca": 3.69, "La": 2.95, "O": 63.1, "Si": 19.19}, "how_its_cells_were_made": "The learned potential PET-MAD-S 1.6 cooled 6 melts of about 99 atoms (starting temperature 4000 to 4400 K) at 110 to 120 K/ps, with its pressure corrected to DFT's, to 45% of their starting temperature, and then to 300 K in a few ps. VASP, in r²SCAN+rVV10 without spin, then relaxed each glass's atoms and volume at 0 K. Springs kept the hot anions from pairing. So fast a quench leaves more disorder than a real glass has, and the composition may really crystallise or unmix.", "cell": "Number 2 of 6. One cell's values scatter about the glass's.", "atoms_in_the_cell": {"B": 11, "Ca": 3, "La": 3, "O": 62, "Si": 19}, "structure": {"method": "A learned potential's quench, last relaxed in r²SCAN+rVV10 by our DFT code.", "cubic_cell_side_angstrom": 11.242, "positions_angstrom": {"B": [[4.84, 1.67, 9.07], [7.06, 4.64, 1.0], [8.08, 0.75, 2.45], [7.13, 7.68, 3.81], [7.35, 1.37, 9.15], [10.36, 1.31, 1.08], [3.37, 4.04, 6.71], [9.33, 5.09, 9.02], [8.22, 9.63, 10.01], [0.08, 9.43, 2.74], [10.86, 5.29, 4.24]], "Ca": [[5.33, 9.12, 5.94], [8.67, 3.52, 3.12], [5.32, 0.19, 0.13]], "La": [[2.71, 10.58, 2.91], [1.51, 1.24, 10.4], [5.4, 4.97, 4.01]], "O": [[10.97, 6.65, 3.9], [3.77, 3.93, 2.75], [6.3, 4.91, 11.15], [10.88, 8.27, 10.64], [2.12, 0.53, 6.16], [3.73, 1.33, 1.53], [7.67, 1.36, 3.58], [0.32, 0.79, 1.2], [10.11, 8.81, 2.82], [10.58, 7.9, 8.03], [1.85, 9.74, 10.36], [3.21, 9.6, 5.22], [1.29, 5.7, 9.5], [5.39, 2.17, 3.51], [9.36, 5.28, 7.67], [3.91, 1.06, 9.79], [3.83, 5.7, 10.54], [7.07, 3.58, 7.52], [0.21, 3.81, 7.84], [6.08, 10.73, 4.21], [7.1, 8.7, 2.88], [9.04, 3.86, 9.53], [8.5, 8.35, 9.63], [11.03, 5.08, 5.62], [10.59, 4.34, 3.39], [2.87, 1.6, 3.88], [2.68, 4.79, 7.57], [7.31, 3.99, 4.92], [9.17, 10.59, 10.04], [3.0, 10.04, 7.87], [8.17, 3.79, 0.83], [6.07, 1.02, 8.83], [6.01, 7.33, 4.5], [7.5, 1.94, 10.41], [11.14, 0.71, 8.89], [9.37, 3.05, 6.27], [4.87, 9.97, 1.95], [1.98, 3.22, 9.65], [8.36, 7.09, 3.99], [6.89, 9.87, 10.29], [9.68, 10.28, 7.42], [7.24, 11.08, 1.81], [7.09, 1.57, 5.88], [5.87, 7.41, 10.4], [2.84, 3.0, 6.05], [9.87, 8.51, 5.51], [5.68, 5.44, 8.7], [8.43, 1.11, 8.37], [5.88, 8.72, 7.99], [10.1, 2.2, 0.01], [0.88, 9.29, 1.54], [4.72, 2.96, 8.6], [0.84, 9.45, 6.58], [9.63, 6.1, 9.86], [4.72, 4.38, 6.47], [6.86, 5.03, 2.26], [4.72, 1.02, 5.63], [1.98, 7.35, 0.2], [9.28, 1.15, 1.95], [4.43, 9.56, 10.07], [0.68, 10.1, 3.71], [2.9, 7.69, 9.04]], "Si": [[9.84, 7.77, 4.07], [3.91, 2.35, 2.77], [5.41, 5.88, 10.23], [1.03, 8.64, 0.08], [8.74, 2.95, 10.8], [10.55, 9.04, 6.86], [5.6, 4.09, 7.85], [2.51, 6.54, 10.13], [6.28, 10.06, 2.7], [3.04, 9.28, 9.28], [2.25, 10.16, 6.4], [1.51, 4.32, 8.64], [5.82, 8.8, 9.55], [7.74, 3.03, 6.13], [9.95, 7.64, 9.49], [9.71, 0.11, 8.65], [3.19, 1.52, 5.49], [10.32, 4.27, 6.79], [6.16, 1.14, 4.6]]}}, "density": {"method": "The volume that VASP's r²SCAN+rVV10 gave after the learned potential's quench.", "known_error": "It was 4% from the measured density (root mean square) in 45 oxide glasses and dense films.", "g_per_cm3": 2.55}, "thermal_conductivity": {"method": "Calculated by the harmonic theory of Allen and Feldman, in r²SCAN+rVV10 without spin, by our plane-wave PAW DFT code. That relaxed the cell's atoms again at its volume, to 0.003 eV/Å, and found its force constants by perturbation theory, at 500 eV and Γ. They were interpolated to 4×4×4 wavevectors, with the long-ranged forces of the Born charges. A mode's diffusivity sums its couplings to the others by the heat flux, and we gave that sum's delta function a Gaussian's standard deviation of 1.6 meV, which is four spacings of the lower half of the modes. The modes have Bose–Einstein statistics, and the structure is frozen at every temperature. Anharmonicity, the long free paths of sound waves, any electrons' heat and a film's interfaces are left out.", "known_error": "It usually reads low, and it failed its check on films. For about 55 bulk oxide glasses at room temperature, it gave a median 0.8 of the measured value, and 0.65 to 1.1 for eight in ten. About a quarter of those were measured as diffusivities, which we multiplied by our own heat capacities. For 19 oxide and nitride films the median was 0.8 too, but that range was 0.5 to 1.6, and it predicted the changes between one laboratory's films no better than assuming none. In–Zn and In–Ga–Zn oxides read 0.45 to 0.75, and no oxide of Hf or Zr could be checked. Other temperatures are nearly unchecked, and the cold values can be much lower still, as Si₃N₄'s was at 100 K.", "cautions": ["Some of these results are doubtful; see the notes after them."], "at_300_k_w_per_m_k": 0.584, "along_x_y_and_z_at_300_k_w_per_m_k": [0.634, 0.546, 0.571], "by_temperature_w_per_m_k": {"100 K": 0.324, "150 K": 0.423, "200 K": 0.493, "250 K": 0.544, "300 K": 0.584, "400 K": 0.64, "500 K": 0.678, "600 K": 0.704}, "notes_on_the_results": {"cautions": ["In this cell, some interpolated modes away from Γ are imaginary, and are left out."]}}, "dielectric_response": {"method": "Perturbation theory in r²SCAN+rVV10 by our DFT code, on a shifted 2×2×2 mesh, with the ions' part from the harmonic modes at Γ. One soft mode can dominate that part in a cell.", "known_error": "These weren't themselves checked against measurements. In 356 oxide cells both constants were a median 2% above those of a method in VASP, whose static constant erred by about 25% against measured oxides. That one was 1.6 to 1.8 times too high for five of nine films with much La or Zr, and only 0.4 to 0.6 of the four highest measured constants, those of Nb₂O₅, SrTa₂O₆, LaLuO₃ and a bismuth borate.", "electronic_dielectric_constant": 2.34, "static_dielectric_constant": 5.65, "mean_born_charges_e": {"B": 2.21, "Ca": 2.29, "La": 3.72, "O": -1.67, "Si": 3.21}}, "run_times": ["r²SCAN+rVV10 relaxation, perturbation theory with a field and Allen–Feldman sums in our DFT code (98 atoms): 453 s on 16 vCPUs (AMD EPYC)."]}